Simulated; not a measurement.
{"formula": "Ba2SnBi2", "space_group": "Cmc2_1", "property": "spin–orbit splittings at the band edges", "method": {"name": "r²SCAN with spin–orbit coupling", "program": "dft", "known_error": "In our tests on 11 semiconductors with no atom heavier than tellurium, r²SCAN's split-off energies were typically 5% under the measured ones (in Carrier and Wei, arXiv:cond-mat/0403409), while its gaps are usually too narrow, and its spin splittings have had only one test against measurement (Sakano et al., arXiv:1205.3005)."}, "notes": ["The bands, and so the gap, were made self-consistent with spin–orbit coupling, with no atom moved.", "The remaining notes are on the crystal's structure and ground state.", "Without spin–orbit coupling, the gap in r²SCAN+rVV10 of a compound of Pb, Bi or Po can be far wider than the real one, as it is in PbTe and Bi₂Te₃.", "With spin–orbit coupling a gap in r²SCAN+rVV10 is usually too narrow, so it needn't be nearer the real one than the gap without."], "structure": {"cell": {"a": 4.702, "b": 22.546, "c": 7.479}, "sites": [["Ba", "4a", 0, 0.0337, 0], ["Ba", "4a", 0, 0.1952, 0.3296], ["Sn", "4a", 0, 0.3927, 0.2105], ["Bi", "4a", 0, 0.1858, 0.8106], ["Bi", "4a", 0, 0.4205, 0.8276]], "relaxed_in": "r²SCAN+rVV10", "starting_structure": "a calculated one from the Alexandria database"}, "values": {"r²SCAN_gap_without_the_coupling_eV": 0.15, "r²SCAN_gap_with_the_coupling_eV": 0.0}, "ground_state": {"method": "r²SCAN+rVV10", "program": "dft", "energy_above_hull_meV_per_atom": 36, "magnetic_order": "none"}, "notes_on_the_results": {"notes": ["With the coupling any gap is under 0.05 eV in this functional, so there are no band edges to tell of.", "The remaining notes are on the crystal's structure and ground state.", "Spin–orbit coupling takes the ground state's density of states at the Fermi level from 0.00 to 0.03 per eV per atom."]}, "run_times": {"this_property": ["r²SCAN single point, 2 runs (10 atoms): 23 s (20 k-points) and 40 s (135 k-points) on 4 vCPUs (Intel Xeon).", "r²SCAN single point with band energies (10 atoms, 60 k-points, bands at 64 k-points): 10 s on 16 vCPUs (AMD EPYC).", "r²SCAN single point with band energies, 3 runs (10 atoms, 60 k-points): from 20 s (bands at 6 k-points) to 69 s (bands at 21 k-points) on 4 vCPUs (Intel Xeon), summing to 2.5 min.", "r²SCAN+SOC single point with band energies (10 atoms, 36 k-points, with a search for the band edges over many further k-points): 1.7 min on 16 vCPUs (Intel Xeon).", "Together these used 44 vCPU-minutes."]}}